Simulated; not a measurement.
{"formula": "Ag2MgO4", "space_group": "I4_1/a", "property": "quasiparticle band gap", "method": {"name": "G₀W₀ from r²SCAN with the DFT code's correction for the incomplete basis, without phonons or spin–orbit coupling, but for the values that name the coupling", "program": "The DFT code, with the basis correction from", "known_error": "In our tests on 29 compounds of Ag, G₀W₀ from r²SCAN with the basis correction and the self-energy's diagonal alone missed 16 measured band gaps by 0.2 eV on average (by 7% in the median) and by 0.4 at worst, and was too wide in 4 and too narrow in 12. It lay from 0.27 eV below to 0.70 eV above the 13 measured optical gaps, which excitons can lower, and differed from them by 9% in the median. Spin–orbit coupling was included in those tests."}, "notes": ["For the gap with spin–orbit coupling, each band edge is moved as the coupling moves it in r²SCAN.", "Coordinates of k are in the reciprocal axes of the conventional cell."], "caution": "Some of these results are doubtful; see the notes after them.", "structure": {"origin_choice": 2, "cell": {"a": 5.626, "c": 10.077}, "sites": [["Ag", "8c", 0, 0, 0], ["Mg", "4b", 0, 0.25, 0.625], ["O", "16f", 0.1757, 0.0654, 0.8303]], "relaxed_in": "r²SCAN", "starting_structure": "a calculated one from the Alexandria database"}, "values": {"band_gap_eV": 2.09, "gap_type": "direct, or nearly so", "valence_top_at": "Γ", "conduction_bottom_at": "Γ", "least_direct_gap_eV": 2.09, "numerical_error_eV": 0.25, "quasiparticle_weight_at_valence_top": 0.67, "quasiparticle_weight_at_conduction_bottom": 0.71, "gap_between_the_same_states_in_r²SCAN_eV": 1.61, "gap_between_the_same_states_with_bare_exchange_eV": 8.2, "band_gap_with_spin_orbit_eV": 2.07, "least_direct_gap_with_spin_orbit_eV": 2.07}, "ground_state": {"method": "r²SCAN", "program": "dft", "energy_above_hull_meV_per_atom": 88, "band_gap_eV": 1.36, "magnetic_order": "none"}, "notes_on_the_results": {"notes": ["Other k-points, in another valley or along a flat band, lie so near an edge in energy that whether the gap is direct is too close to tell. Taken at face value, the valence band is about as high at a point near k = (0.33, 0.17, 1) as at Γ.", "G₀W₀ changes the order of the bands at the top's k-point: another state there starts 0.25 eV higher in r²SCAN, but G₀W₀ lowers it further.", "On 75 k-points, with the screening and the empty bands cut off at 100 eV, G₀W₀'s gap is an unconverged 2.24 eV between the final edge states. Extrapolating the mesh, from 32 and 75 points, changes that by 0.00 eV. The DFT code's own correction for the incomplete basis, taken from two further runs on that finer mesh, one without it and one with it and with the program's own choice of bands and screening cutoff, changes it by −0.15 eV. The numerical error is about ±0.25 eV, mostly from the basis. The basis's share of that error isn't measured for this crystal, but is taken as 40% of the correction, and at least 0.25 eV.", "The compact d levels of Ag converge very slowly with the basis in GW, so where they form a band edge, the gap rests on the DFT code's correction for that basis, and may be off by a few tenths of an eV.", "Spin–orbit coupling changes r²SCAN's gap by under 0.02 eV.", "As is usual, this G₀W₀ takes only the self-energy's diagonal, and linearises the quasiparticle equation. The weights Z are from the runs without the basis correction.", "The DFT code gives the quasiparticle levels and their correction for the basis, and our own scripts extrapolate them in k-points and interpolate them onto a denser mesh of k-points."]}, "run_times": {"this_property": ["G₀W₀@r²SCAN quasiparticle energies with their ground state (14 atoms, 32 k-points, 434 bands, 100 eV screening cutoff): 19 s on 4 vCPUs (AMD EPYC).", "G₀W₀@r²SCAN quasiparticle energies with their ground state (14 atoms, 75 k-points, 434 bands, 100 eV screening cutoff): 18 s on 16 vCPUs (AMD EPYC).", "r²SCAN single point with band energies, 2 runs (14 atoms, 4×4×4 k-mesh): 7 s (bands at 1 k-point) and 8 s (bands at 17 k-points) on 4 vCPUs (AMD EPYC).", "G₀W₀@r²SCAN quasiparticle energies without the basis correction, with their ground state (14 atoms, 75 k-points, 434 bands, 100 eV screening cutoff): 4.3 min on 4 vCPUs (Intel Xeon).", "G₀W₀@r²SCAN quasiparticle energies with the basis correction, with their ground state (14 atoms, 75 k-points, 308 bands, 100 eV screening cutoff): 4.9 min on 4 vCPUs (Intel Xeon).", "r²SCAN+SOC single point with band energies (14 atoms, 4×4×4 k-mesh, with a search for the band edges over many further k-points): 11 s on 16 vCPUs (AMD EPYC).", "Together these used 47 vCPU-minutes."]}}